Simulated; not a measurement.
{"formula": "Sr2Au4GaGe3", "space_group": "P-4m2", "property": "electric field gradients and quadrupole couplings", "method": {"name": "r²SCAN", "program": "dft", "known_error": "These runs use's own PAW data, which differ from the ground state's."}, "notes": ["The gradients are for atoms at rest. Vzz is the tensor's principal value of largest size. A coupling is the size of eQVzz/h, for the isotope's tabulated quadrupole moment Q (Stone, IAEA, INDC(NDS)-0833, 2021). A site's number counts its element's sites in the structure's order.", "Spin–orbit coupling is left out, which can move the gradients at and beside Au. In our tests it moved some heavy elements' by next to nothing, and Bi's in Bi₂Se₃ by over half."], "caution": "Some of these results are doubtful; see the notes after them.", "values": {"sites": {"Sr": {"Vzz_1e21_V_per_m2": 1.55, "asymmetry": 0.61, "isotope": "87Sr", "quadrupole_coupling_size_MHz": 11.4, "highest_NQR_line_MHz": 1.85}, "Au1": {"Vzz_1e21_V_per_m2": -3.33, "asymmetry": 0.0, "Vzz_axis": "along c", "isotope": "197Au", "quadrupole_coupling_size_MHz": 44.0, "highest_NQR_line_MHz": 22.0}, "Au2": {"Vzz_1e21_V_per_m2": -3.13, "asymmetry": 0.0, "Vzz_axis": "along c", "isotope": "197Au", "quadrupole_coupling_size_MHz": 41.4, "highest_NQR_line_MHz": 20.7}, "Au3": {"Vzz_1e21_V_per_m2": 4.17, "asymmetry": 0.36, "Vzz_axis": "at right angles to c", "isotope": "197Au", "quadrupole_coupling_size_MHz": 55.1, "highest_NQR_line_MHz": 28.2}, "Ga": {"Vzz_1e21_V_per_m2": -4.58, "asymmetry": 0.0, "isotope": "69Ga", "quadrupole_coupling_size_MHz": 19.0, "highest_NQR_line_MHz": 9.48}, "Ge1": {"Vzz_1e21_V_per_m2": -5.43, "asymmetry": 0.0, "isotope": "73Ge", "quadrupole_coupling_size_MHz": 25.7, "highest_NQR_line_MHz": 4.29}, "Ge2": {"Vzz_1e21_V_per_m2": 1.9, "asymmetry": 0.5, "isotope": "73Ge", "quadrupole_coupling_size_MHz": 9.02, "highest_NQR_line_MHz": 1.47}}}, "structure": {"cell": {"a": 4.483, "c": 10.644}, "sites": [["Sr", "2g", 0, 0.5, 0.2456], ["Au", "1a", 0, 0, 0], ["Au", "1b", 0.5, 0.5, 0], ["Au", "2g", 0, 0.5, 0.6284], ["Ga", "1c", 0.5, 0.5, 0.5], ["Ge", "1d", 0, 0, 0.5], ["Ge", "2g", 0, 0.5, 0.8684]], "relaxed_in": "r²SCAN", "starting_structure": "a calculated one from the Alexandria database"}, "ground_state": {"method": "r²SCAN", "program": "dft", "energy_above_hull_meV_per_atom": 1, "magnetic_order": "none"}, "notes_on_the_results": {"notes": ["At Au2, a coarser mesh of k-points changes the gradient by 8%.", "By Löwdin's projections in the DFT code, Au1's d orbitals hold 9.61 electrons, and dxy + dx²−y² − (dxz + dyz)/2 − dz² is +0.02, with z along the axis of Vzz; Au2's d orbitals hold 9.61 electrons, and dxy + dx²−y² − (dxz + dyz)/2 − dz² is +0.02, with z along the axis of Vzz; Au3's d orbitals hold 9.54 electrons, and dxy + dx²−y² − (dxz + dyz)/2 − dz² is 0.00, with z along the axis of Vzz. These counts move charge from anions to cations, so they compare only between sites with like neighbours, and to about 0.03 electron. A positive imbalance makes Vzz more positive, but uneven p orbitals, which aren't counted, often outweigh it.", "The gradient at Au1, Au2 and Au3 is less sure than the known error says. Those of linear gold(I) were 11 to 38% too small, and those of square-planar gold(III) up to 1.9 mm/s off, most of all where the measured one is near zero.", "At Sr, Ga, Ge1 and Ge2, a coarser mesh of k-points may change the gradient by up to a quarter, or by 0.04 × 10²¹ V/m² where it is small."]}, "run_times": {"this_property": ["r²SCAN single point with electric field gradients (10 atoms, 1,960 k-points): 85 s on 4 vCPUs (Intel Xeon).", "r²SCAN single point with electric field gradients on a coarser k-mesh as a check (10 atoms, 864 k-points): 26 s on 4 vCPUs (AMD EPYC).", "r²SCAN single point (10 atoms, 384 k-points): 46 s on 4 vCPUs (AMD EPYC).", "Together these used 10 vCPU-minutes."]}}